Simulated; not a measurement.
{"formula": "ZrBe", "space_group": "Cmcm", "property": "electric field gradients and quadrupole couplings", "method": {"name": "r²SCAN", "program": "dft", "known_error": "In our tests on 74 crystals, none a known magnet or with a U, 83 quadrupole couplings lay typically 10% from the measured ones, but small ones can be far off, and in four salts with nearly degenerate d orbitals Fe's Mössbauer splittings were mostly 1.6 to 3 times too large."}, "notes": ["The gradients are for atoms at rest. Vzz is the tensor's principal value of largest size. A coupling is the size of eQVzz/h, for the isotope's tabulated quadrupole moment Q (Stone, IAEA, INDC(NDS)-0833, 2021).", "The gradients are those of the magnetic state, whose order, uneven filling of the orbitals or slight distortion can give a site a gradient or an asymmetry that the structure's symmetry forbids. Where it makes a site's atoms differ, the largest is given. An NQR line leaves out the hyperfine field of that order, which would split it.", "The remaining notes are on the crystal's structure and ground state.", "r²SCAN can give a metal moments that are too large, or that the real one lacks, and can choose the wrong order."], "caution": "Some of these results are doubtful; see the notes after them.", "values": {"sites": {"Zr": {"Vzz_1e21_V_per_m2": 2.08, "asymmetry": 0.84, "isotope": "91Zr", "quadrupole_coupling_size_MHz": 8.84, "highest_NQR_line_MHz": 2.4}, "Be": {"Vzz_1e21_V_per_m2": 0.35, "asymmetry": 0.04, "Vzz_axis": "along a", "isotope": "9Be", "quadrupole_coupling_size_MHz": 0.444, "highest_NQR_line_MHz": 0.222}}}, "structure": {"cell": {"a": 3.348, "b": 10.267, "c": 3.778}, "sites": [["Zr", "4c", 0, 0.1495, 0.25], ["Be", "4c", 0, 0.441, 0.25]], "relaxed_in": "r²SCAN", "starting_structure": "a calculated one from the Open Quantum Materials Database"}, "ground_state": {"method": "r²SCAN", "program": "dft", "energy_above_hull_meV_per_atom": 64, "magnetic_order": "antiferromagnetic", "kind_of_order_is_decided_in_this_method": false}, "notes_on_the_results": {"notes": ["At Zr, a coarser mesh of k-points may change the gradient by up to a quarter, or by 0.04 × 10²¹ V/m² where it is small.", "Where the asymmetry is near 1, Vzz's sign and axis say little.", "The remaining notes are on the crystal's structure and ground state.", "Another structure of this formula, one built by analogy with a form of ZrZn, in space group Pm-3m, lies 32 meV per atom below the crystal.", "The magnetic order is undecided, since the lowest states are too close to rank with confidence."]}, "run_times": {"this_property": ["r²SCAN single point with electric field gradients, 2 runs (8 atoms, spin-polarised): 36 s (1,500 k-points) and 65 s (3,060 k-points) on 16 vCPUs (AMD EPYC)."]}}